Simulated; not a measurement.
{"material": "amorphous Al₀.₈Ge₀.₂O₁.₆ on Ge", "family": "amorphous insulators on silicon, germanium and other cubic channels", "design": {"channel": "Ge", "host": "Al", "guest": "Ge", "share": 0.2, "nitrogen": 0}, "what": "one periodic stack of amorphous Al₀.₈Ge₀.₂O₁.₆ and Ge(001), with two interfaces", "formula": "Al44Ge99O104", "method": "A stack is periodic, with two abrupt interfaces on Ge(001), and has no native oxide, interlayer, hydrogen or fixed charge. The insulator has just enough extra anions to take the electrons of the faces' cut bonds. The insulator was melted and quenched between the faces by the learned potential PET-MAD, with every mass set to 25 u, under restraints that keep the channel whole, its back bonds free of anions, the anions apart and the film unpolarised. Then r²SCAN relaxed it for up to about eight steps at one k-point, with the channel's inner planes held, and lined up the two sides by the potentials at their atoms. The insulator's edges are medians over 6 cells of the glass alone, which PET-MAD quenched and r²SCAN relaxed. They are from PBE0 with 1/ε∞ of exact exchange, in one snapshot of PET-MAD's zero-point and 300 K vibrations. The channel's edges are HSE06's at r²SCAN's lattice, with the valence edge raised as spin–orbit coupling raises r²SCAN's. The code is our DFT code, but for the channel's lattice and spin–orbit shift and the glass's ε∞, which are VASP's.", "check_against_measurements": {"summary": "This method failed its check, against internal photoemission from one group on 12 channels and photoemission from seven groups on silicon. Between channels, a change in the insulator's conduction edge over the channel's valence edge was 0.68 eV off (root mean square), where 0.5 was allowed and predicting no change gives 0.70. A change of insulator was 0.69 eV off for electrons, against 0.64, and 0.87 for holes, against 0.92. Without silica, both were about twice as far off as predicting no change. Against internal photoemission, the conduction edges of insulators other than silica lay 0.5 eV too low on silicon, on average, and 0.5 eV too high on germanium. Barriers for holes were 0.7 eV too high on average, and Al₂O₃'s and HfO₂'s on silicon 0.9 to 2.3 eV too high. Nine of the alloy channels weren't compared, SiGe among them. The channel's gap, which the barrier for electrons subtracts, is unchecked, as are the density, the permittivity and the bonds.", "properties": {}}, "caveats": ["The potential feels no long-range field, and it sets where the ions near the interface end up, and so the interface's dipole. Melting eight pairs again in r²SCAN moved their mean barriers by up to 0.7 eV, and the standard errors leave that out.", "A stack has a gap if r²SCAN gives it over 0.3 eV at its one k-point. The others are averaged in, and the mean is unsound if they are the majority.", "By our own rule, a cell is partly crystallised if its cations' strongest Bragg peak is over half a perfect crystal's. Glassy ones have 0.15 to 0.4 of it, and some lie between.", "The hybrid's gaps of these glasses can miss those of real films by about 2 eV either way. Silica's is 9.9 eV against a measured 8.9 (Afanas'ev and Stesmans, 2000)."], "against_photoemission": "This very pair wasn't compared. In the check's Al₂O₃ on Ge, the insulator's conduction edge over the channel's valence edge is 0.58 eV above one group's measured value, and the barrier for holes is 0.48 eV above what follows from that group's gap of the insulator. This design may miss by another amount.", "this_stack": {"electron_barrier_ev": 2.081, "hole_barrier_ev": 4.097, "r2scan_gap_at_one_k_point_ev": 0.756}, "mean_of_all_stacks": {"electron_barrier_ev": null, "hole_barrier_ev": null, "percent_with_a_gap": 40.0}, "partly_crystallised": false, "strongest_bragg_peak_of_the_cations": 0.209, "mean_atom_of_the_channel_faces": {"bonds_to_insulator_anions": 2.125, "bonds_to_insulator_cations": 0.25, "bonds_along_the_face": 0.0, "share_with_under_four_bonds": 0.0}, "largest_force_left_ev_angstrom": 0.138, "quench_ps": 13.8, "structure_from_learned_potential": {"lattice_angstrom": [[11.361, 0.0, 0.0], [0.0, 11.361, 0.0], [0.0, 0.0, 31.77]], "sites_fractional": [["Ge", 0.0173, 0.0097, 0.4518], ["Ge", 0.2458, 0.2072, 0.4544], ["Ge", 0.0445, 0.5229, 0.4471], ["Ge", 0.2573, 0.7361, 0.4435], ["Ge", 0.5386, 0.0305, 0.4487], ["Ge", 0.7416, 0.2477, 0.4477], ["Ge", 0.5146, 0.506, 0.4397], ["Ge", 0.735, 0.723, 0.4459], ["Ge", 0.1469, 0.3669, 0.4077], ["Ge", 0.3833, 0.1186, 0.4037], ["Ge", 0.1273, 0.8741, 0.4047], ["Ge", 0.3838, 0.6249, 0.397], ["Ge", 0.6326, 0.3721, 0.3988], ["Ge", 0.8815, 0.1259, 0.4065], ["Ge", 0.6322, 0.8773, 0.404], ["Ge", 0.8884, 0.6241, 0.4033], ["Ge", 0.0053, 0.2534, 0.3613], ["Ge", 0.2525, 0.9983, 0.3591], ["Ge", 0.0028, 0.7542, 0.3583], ["Ge", 0.2527, 0.4971, 0.3578], ["Ge", 0.4986, 0.25, 0.3577], ["Ge", 0.7567, 0.0028, 0.3594], ["Ge", 0.5059, 0.7582, 0.3572], ["Ge", 0.7574, 0.5025, 0.3578], ["Ge", 0.125, 0.125, 0.3129], ["Ge", 0.375, 0.375, 0.3129], ["Ge", 0.125, 0.625, 0.3129], ["Ge", 0.375, 0.875, 0.3129], ["Ge", 0.625, 0.125, 0.3129], ["Ge", 0.875, 0.375, 0.3129], ["Ge", 0.625, 0.625, 0.3129], ["Ge", 0.875, 0.875, 0.3129], ["Ge", 0.0, 0.0, 0.2682], ["Ge", 0.25, 0.25, 0.2682], ["Ge", 0.0, 0.5, 0.2682], ["Ge", 0.25, 0.75, 0.2682], ["Ge", 0.5, 0.0, 0.2682], ["Ge", 0.75, 0.25, 0.2682], ["Ge", 0.5, 0.5, 0.2682], ["Ge", 0.75, 0.75, 0.2682], ["Ge", 0.125, 0.375, 0.2235], ["Ge", 0.375, 0.125, 0.2235], ["Ge", 0.125, 0.875, 0.2235], ["Ge", 0.375, 0.625, 0.2235], ["Ge", 0.625, 0.375, 0.2235], ["Ge", 0.875, 0.125, 0.2235], ["Ge", 0.625, 0.875, 0.2235], ["Ge", 0.875, 0.625, 0.2235], ["Ge", 0.0, 0.25, 0.1788], ["Ge", 0.25, 0.0, 0.1788], ["Ge", 0.0, 0.75, 0.1788], ["Ge", 0.25, 0.5, 0.1788], ["Ge", 0.5, 0.25, 0.1788], ["Ge", 0.75, 0.0, 0.1788], ["Ge", 0.5, 0.75, 0.1788], ["Ge", 0.75, 0.5, 0.1788], ["Ge", 0.125, 0.125, 0.1341], ["Ge", 0.375, 0.375, 0.1341], ["Ge", 0.125, 0.625, 0.1341], ["Ge", 0.375, 0.875, 0.1341], ["Ge", 0.625, 0.125, 0.1341], ["Ge", 0.875, 0.375, 0.1341], ["Ge", 0.625, 0.625, 0.1341], ["Ge", 0.875, 0.875, 0.1341], ["Ge", 0.9924, 0.0042, 0.0879], ["Ge", 0.2584, 0.2379, 0.089], ["Ge", 0.9939, 0.5002, 0.0909], ["Ge", 0.2485, 0.7568, 0.0913], ["Ge", 0.4949, 0.0073, 0.085], ["Ge", 0.7483, 0.2555, 0.0894], ["Ge", 0.5018, 0.5006, 0.0905], ["Ge", 0.7487, 0.7577, 0.0877], ["Ge", 0.1204, 0.3634, 0.0537], ["Ge", 0.376, 0.1327, 0.0325], ["Ge", 0.1242, 0.8773, 0.0457], ["Ge", 0.3825, 0.638, 0.0504], ["Ge", 0.6151, 0.3723, 0.0442], ["Ge", 0.8823, 0.1488, 0.0436], ["Ge", 0.642, 0.9039, 0.0414], ["Ge", 0.863, 0.6158, 0.0453], ["Ge", 0.0435, 0.2407, 0.9942], ["Ge", 0.218, 0.0009, 0.9909], ["Ge", 0.0237, 0.7158, 0.0086], ["Ge", 0.2482, 0.5, 0.0204], ["Ge", 0.5207, 0.266, 0.982], ["Ge", 0.7431, 0.0678, 0.9914], ["Ge", 0.5224, 0.7537, 0.0065], ["Ge", 0.7192, 0.5168, 0.9971], ["O", 0.7784, 0.3267, 0.4924], ["O", 0.621, 0.848, 0.8894], ["Ge", 0.0565, 0.3167, 0.9102], ["Al", 0.9454, 0.4739, 0.8317], ["O", 0.5032, 0.798, 0.9514], ["O", 0.3915, 0.776, 0.8702], ["O", 0.9225, 0.3367, 0.6779], ["O", 0.7696, 0.1499, 0.7461], ["Al", 0.7655, 0.3362, 0.6619], ["O", 0.0383, 0.1516, 0.89], ["O", 0.144, 0.2759, 0.5548], ["O", 0.2876, 0.5478, 0.7437], ["O", 0.2023, 0.7277, 0.613], ["O", 0.5752, 0.3815, 0.7869], ["Al", 0.9743, 0.0639, 0.9318], ["O", 0.7397, 0.458, 0.6315], ["Al", 0.8851, 0.3816, 0.7327], ["Al", 0.1118, 0.5931, 0.6206], ["O", 0.6968, 0.975, 0.8047], ["Al", 0.256, 0.2858, 0.8368], ["O", 0.0524, 0.4717, 0.919], ["O", 0.1835, 0.3354, 0.7099], ["Al", 0.8383, 0.5101, 0.5964], ["Al", 0.6752, 0.0617, 0.6409], ["Al", 0.0723, 0.3107, 0.6643], ["O", 0.3457, 0.4959, 0.6592], ["O", 0.9766, 0.3375, 0.8568], ["O", 0.7833, 0.5487, 0.5446], ["Al", 0.0191, 0.8906, 0.5455], ["O", 0.6385, 0.1411, 0.4645], ["O", 0.2732, 0.9359, 0.6376], ["O", 0.1224, 0.974, 0.576], ["O", 0.3305, 0.4403, 0.9801], ["O", 0.8749, 0.5772, 0.8638], ["Al", 0.9203, 0.7966, 0.8927], ["Al", 0.0045, 0.1874, 0.8372], ["O", 0.1351, 0.2285, 0.8099], ["Al", 0.4459, 0.1715, 0.8894], ["O", 0.372, 0.8855, 0.5666], ["O", 0.9692, 0.9466, 0.4983], ["Al", 0.5467, 0.4473, 0.9044], ["O", 0.896, 0.9568, 0.7424], ["Al", 0.45, 0.7389, 0.818], ["O", 0.0658, 0.7486, 0.8732], ["O", 0.8588, 0.7603, 0.7682], ["O", 0.121, 0.1192, 0.4657], ["O", 0.3403, 0.6004, 0.5435], ["O", 0.7647, 0.7433, 0.4983], ["O", 0.4047, 0.2426, 0.9377], ["Ge", 0.6412, 0.3355, 0.8351], ["O", 0.8042, 0.4925, 0.9511], ["Al", 0.4455, 0.8537, 0.5181], ["O", 0.4486, 0.371, 0.7228], ["O", 0.239, 0.9123, 0.9452], ["O", 0.6199, 0.1465, 0.9707], ["Ge", 0.7722, 0.5584, 0.9023], ["O", 0.6035, 0.7602, 0.8112], ["O", 0.1029, 0.0673, 0.7454], ["O", 0.5223, 0.3038, 0.8707], ["O", 0.626, 0.6025, 0.4644], ["Ge", 0.3105, 0.4302, 0.7071], ["Ge", 0.9159, 0.8879, 0.6367], ["O", 0.2362, 0.6751, 0.922], ["O", 0.3912, 0.487, 0.9046], ["Ge", 0.4407, 0.6199, 0.6672], ["Al", 0.4386, 0.2979, 0.7711], ["Ge", 0.8093, 0.8402, 0.7227], ["O", 0.4655, 0.026, 0.8972], ["O", 0.7995, 0.7222, 0.9194], ["Al", 0.9536, 0.6307, 0.6778], ["Al", 0.6196, 0.4702, 0.7373], ["O", 0.0601, 0.9184, 0.6543], ["O", 0.9877, 0.2557, 0.7484], ["O", 0.0061, 0.9198, 0.9137], ["Al", 0.9233, 0.112, 0.7525], ["O", 0.5498, 0.7504, 0.5365], ["Al", 0.135, 0.8222, 0.9189], ["Al", 0.1915, 0.6384, 0.5298], ["O", 0.8283, 0.0318, 0.9478], ["O", 0.1179, 0.5465, 0.5647], ["O", 0.138, 0.7836, 0.5374], ["Ge", 0.1659, 0.9353, 0.7644], ["Al", 0.152, 0.0417, 0.6263], ["Al", 0.3009, 0.7174, 0.7403], ["O", 0.5413, 0.0112, 0.6254], ["O", 0.9117, 0.5448, 0.7201], ["O", 0.4968, 0.6718, 0.6216], ["O", 0.3142, 0.1939, 0.7599], ["O", 0.9838, 0.4708, 0.4926], ["O", 0.4993, 0.9806, 0.4976], ["Al", 0.0778, 0.3976, 0.5754], ["O", 0.795, 0.9694, 0.6537], ["Al", 0.8593, 0.5986, 0.7698], ["Al", 0.296, 0.5403, 0.801], ["O", 0.3518, 0.1645, 0.8441], ["Al", 0.9152, 0.9057, 0.7993], ["O", 0.0785, 0.0819, 0.9774], ["O", 0.1046, 0.6593, 0.6751], ["Al", 0.8598, 0.4276, 0.5202], ["Ge", 0.6783, 0.1165, 0.7874], ["Al", 0.4705, 0.8799, 0.904], ["Al", 0.3723, 0.0894, 0.7954], ["Al", 0.6902, 0.8581, 0.8401], ["O", 0.7237, 0.2096, 0.8294], ["Al", 0.1953, 0.7986, 0.6656], ["O", 0.1613, 0.29, 0.957], ["O", 0.0675, 0.8583, 0.7986], ["O", 0.1989, 0.8369, 0.7237], ["O", 0.1044, 0.1704, 0.6483], ["O", 0.9124, 0.8534, 0.584], ["Al", 0.1521, 0.2195, 0.7528], ["Ge", 0.3277, 0.6147, 0.8803], ["Al", 0.296, 0.3585, 0.9352], ["O", 0.4224, 0.5897, 0.8308], ["Al", 0.5973, 0.7151, 0.7525], ["O", 0.5543, 0.5344, 0.5463], ["Al", 0.6635, 0.6354, 0.5219], ["O", 0.847, 0.8498, 0.8467], ["Ge", 0.29, 0.2321, 0.5552], ["O", 0.3225, 0.1939, 0.502], ["O", 0.0061, 0.596, 0.8014], ["O", 0.2999, 0.9579, 0.7909], ["Al", 0.4252, 0.4609, 0.5308], ["O", 0.1635, 0.6219, 0.4725], ["O", 0.2046, 0.5646, 0.8479], ["O", 0.9376, 0.0716, 0.8085], ["O", 0.8587, 0.4376, 0.7871], ["O", 0.9231, 0.3938, 0.5704], ["O", 0.3393, 0.7256, 0.6856], ["O", 0.3308, 0.3841, 0.8033], ["O", 0.5783, 0.3924, 0.9547], ["O", 0.132, 0.5921, 0.996], ["O", 0.2148, 0.3306, 0.8865], ["O", 0.6597, 0.8292, 0.7216], ["O", 0.9456, 0.5979, 0.6234], ["O", 0.0284, 0.7264, 0.9504], ["Al", 0.644, 0.7373, 0.9295], ["O", 0.52, 0.1476, 0.7828], ["O", 0.3399, 0.7917, 0.4846], ["O", 0.6936, 0.4301, 0.8734], ["Al", 0.1093, 0.6984, 0.8221], ["O", 0.8796, 0.7722, 0.6779], ["O", 0.7286, 0.3806, 0.7154], ["Al", 0.4721, 0.6519, 0.5693], ["O", 0.443, 0.7469, 0.762], ["O", 0.5424, 0.5926, 0.709], ["Al", 0.4003, 0.9961, 0.6079], ["O", 0.112, 0.4273, 0.63], ["O", 0.6421, 0.659, 0.9846], ["O", 0.6145, 0.5984, 0.9053], ["O", 0.4263, 0.4367, 0.4769], ["Al", 0.2239, 0.8511, 0.58], ["O", 0.3112, 0.1193, 0.5929], ["O", 0.6964, 0.5924, 0.762], ["O", 0.2445, 0.7042, 0.793], ["O", 0.7093, 0.2032, 0.6474], ["O", 0.3808, 0.3514, 0.5641], ["Al", 0.1113, 0.5933, 0.9395], ["O", 0.9465, 0.2595, 0.95]]}, "structure_after_r2scan": {"lattice_angstrom": [[11.361, 0.0, 0.0], [0.0, 11.361, 0.0], [0.0, 0.0, 31.77]], "sites_fractional": [["Ge", 0.0143, 0.0076, 0.4495], ["Ge", 0.24, 0.205, 0.4518], ["Ge", 0.0382, 0.5192, 0.4453], ["Ge", 0.2518, 0.7319, 0.4421], ["Ge", 0.5327, 0.0258, 0.4476], ["Ge", 0.7352, 0.2411, 0.4454], ["Ge", 0.5115, 0.5044, 0.4383], ["Ge", 0.7326, 0.7225, 0.4457], ["Ge", 0.1429, 0.3664, 0.407], ["Ge", 0.3805, 0.1173, 0.4029], ["Ge", 0.1252, 0.872, 0.404], ["Ge", 0.381, 0.6233, 0.3964], ["Ge", 0.6292, 0.3699, 0.3981], ["Ge", 0.8786, 0.1237, 0.4055], ["Ge", 0.6297, 0.8748, 0.4039], ["Ge", 0.8847, 0.6238, 0.4031], ["Ge", 0.0032, 0.2517, 0.3602], ["Ge", 0.2514, 0.9964, 0.3581], ["Ge", 0.001, 0.7524, 0.3573], ["Ge", 0.2505, 0.495, 0.3569], ["Ge", 0.4965, 0.2481, 0.3567], ["Ge", 0.7542, 0.0007, 0.3586], ["Ge", 0.5043, 0.7567, 0.3564], ["Ge", 0.7551, 0.5006, 0.3571], ["Ge", 0.125, 0.125, 0.3129], ["Ge", 0.375, 0.375, 0.3129], ["Ge", 0.125, 0.625, 0.3129], ["Ge", 0.375, 0.875, 0.3129], ["Ge", 0.625, 0.125, 0.3129], ["Ge", 0.875, 0.375, 0.3129], ["Ge", 0.625, 0.625, 0.3129], ["Ge", 0.875, 0.875, 0.3129], ["Ge", 0.0, 0.0, 0.2682], ["Ge", 0.25, 0.25, 0.2682], ["Ge", 0.0, 0.5, 0.2682], ["Ge", 0.25, 0.75, 0.2682], ["Ge", 0.5, 0.0, 0.2682], ["Ge", 0.75, 0.25, 0.2682], ["Ge", 0.5, 0.5, 0.2682], ["Ge", 0.75, 0.75, 0.2682], ["Ge", 0.125, 0.375, 0.2235], ["Ge", 0.375, 0.125, 0.2235], ["Ge", 0.125, 0.875, 0.2235], ["Ge", 0.375, 0.625, 0.2235], ["Ge", 0.625, 0.375, 0.2235], ["Ge", 0.875, 0.125, 0.2235], ["Ge", 0.625, 0.875, 0.2235], ["Ge", 0.875, 0.625, 0.2235], ["Ge", 0.0, 0.25, 0.1788], ["Ge", 0.25, 0.0, 0.1788], ["Ge", 0.0, 0.75, 0.1788], ["Ge", 0.25, 0.5, 0.1788], ["Ge", 0.5, 0.25, 0.1788], ["Ge", 0.75, 0.0, 0.1788], ["Ge", 0.5, 0.75, 0.1788], ["Ge", 0.75, 0.5, 0.1788], ["Ge", 0.125, 0.125, 0.1341], ["Ge", 0.375, 0.375, 0.1341], ["Ge", 0.125, 0.625, 0.1341], ["Ge", 0.375, 0.875, 0.1341], ["Ge", 0.625, 0.125, 0.1341], ["Ge", 0.875, 0.375, 0.1341], ["Ge", 0.625, 0.625, 0.1341], ["Ge", 0.875, 0.875, 0.1341], ["Ge", 0.9911, 0.0046, 0.0883], ["Ge", 0.2538, 0.2396, 0.0889], ["Ge", 0.9927, 0.5001, 0.0905], ["Ge", 0.2485, 0.7543, 0.0902], ["Ge", 0.4911, 0.0096, 0.0853], ["Ge", 0.7458, 0.2586, 0.0891], ["Ge", 0.5027, 0.4996, 0.0904], ["Ge", 0.7443, 0.7594, 0.0884], ["Ge", 0.1102, 0.3545, 0.0515], ["Ge", 0.3625, 0.1283, 0.0312], ["Ge", 0.1186, 0.8754, 0.0457], ["Ge", 0.3795, 0.6294, 0.0482], ["Ge", 0.6103, 0.3706, 0.042], ["Ge", 0.8726, 0.142, 0.0435], ["Ge", 0.6322, 0.9009, 0.0413], ["Ge", 0.8586, 0.6198, 0.0459], ["Ge", 0.0248, 0.2296, 0.9932], ["Ge", 0.1999, 0.9919, 0.9874], ["Ge", 0.0126, 0.7204, 0.0087], ["Ge", 0.2358, 0.4968, 0.02], ["Ge", 0.5021, 0.2539, 0.983], ["Ge", 0.7285, 0.0592, 0.9924], ["Ge", 0.5137, 0.7516, 0.0065], ["Ge", 0.7163, 0.5215, 0.9991], ["O", 0.7723, 0.3222, 0.4897], ["O", 0.6004, 0.8391, 0.8882], ["Ge", 0.0289, 0.3141, 0.9109], ["Al", 0.9198, 0.4626, 0.8298], ["O", 0.4878, 0.7938, 0.9517], ["O", 0.3765, 0.7652, 0.8684], ["O", 0.9031, 0.3302, 0.6742], ["O", 0.7376, 0.1334, 0.7441], ["Al", 0.7473, 0.3295, 0.6579], ["O", 0.0084, 0.1404, 0.8895], ["O", 0.1386, 0.2742, 0.5511], ["O", 0.267, 0.5379, 0.741], ["O", 0.1872, 0.7227, 0.6114], ["O", 0.5488, 0.3753, 0.7846], ["Al", 0.9544, 0.0475, 0.9308], ["O", 0.7255, 0.4518, 0.6277], ["Al", 0.8648, 0.3724, 0.7292], ["Al", 0.0991, 0.5863, 0.6184], ["O", 0.6447, 0.9713, 0.8066], ["Al", 0.2256, 0.2778, 0.8346], ["O", 0.03, 0.4671, 0.9226], ["O", 0.1569, 0.3271, 0.7078], ["Al", 0.8271, 0.5024, 0.5935], ["Al", 0.6584, 0.054, 0.6391], ["Al", 0.0524, 0.3026, 0.6611], ["O", 0.3227, 0.4887, 0.6568], ["O", 0.9488, 0.3298, 0.8574], ["O", 0.7754, 0.544, 0.5419], ["Al", 0.0048, 0.8832, 0.5427], ["O", 0.6331, 0.1357, 0.4635], ["O", 0.2551, 0.9316, 0.6357], ["O", 0.1054, 0.9669, 0.5745], ["O", 0.2479, 0.4728, 0.9647], ["O", 0.8463, 0.5647, 0.8611], ["Al", 0.8984, 0.7877, 0.8885], ["Al", 0.9757, 0.1782, 0.8374], ["O", 0.1024, 0.2239, 0.8079], ["Al", 0.416, 0.162, 0.8886], ["O", 0.3579, 0.8798, 0.5654], ["O", 0.9609, 0.9433, 0.4954], ["Al", 0.5235, 0.4378, 0.9045], ["O", 0.8704, 0.9467, 0.741], ["Al", 0.4369, 0.7259, 0.8172], ["O", 0.0415, 0.7405, 0.8699], ["O", 0.8418, 0.7482, 0.7653], ["O", 0.1149, 0.1193, 0.4641], ["O", 0.3313, 0.5947, 0.542], ["O", 0.7567, 0.7437, 0.4985], ["O", 0.3766, 0.2351, 0.9365], ["Ge", 0.6119, 0.328, 0.8335], ["O", 0.7809, 0.4837, 0.9503], ["Al", 0.4358, 0.8503, 0.5174], ["O", 0.4202, 0.3562, 0.7197], ["O", 0.2169, 0.9015, 0.9423], ["O", 0.6064, 0.1395, 0.9712], ["Ge", 0.7494, 0.5502, 0.9016], ["O", 0.5895, 0.7448, 0.8096], ["O", 0.0789, 0.0564, 0.7435], ["O", 0.4973, 0.2898, 0.8694], ["O", 0.622, 0.6019, 0.4631], ["Ge", 0.2857, 0.4202, 0.7042], ["Ge", 0.8973, 0.8773, 0.6342], ["O", 0.2171, 0.6685, 0.9188], ["O", 0.3703, 0.4748, 0.9007], ["Ge", 0.4211, 0.6094, 0.6658], ["Al", 0.4098, 0.2904, 0.769], ["Ge", 0.7896, 0.8273, 0.7202], ["O", 0.4404, 0.0169, 0.8959], ["O", 0.7816, 0.7137, 0.9169], ["Al", 0.9383, 0.6208, 0.6754], ["Al", 0.6013, 0.459, 0.7356], ["O", 0.0405, 0.9093, 0.6528], ["O", 0.9593, 0.2426, 0.7445], ["O", 0.9826, 0.9036, 0.9132], ["Al", 0.8921, 0.1022, 0.7513], ["O", 0.5404, 0.7479, 0.5363], ["Al", 0.1129, 0.8039, 0.9174], ["Al", 0.1829, 0.6334, 0.5277], ["O", 0.8092, 0.0214, 0.9481], ["O", 0.1092, 0.5412, 0.5629], ["O", 0.125, 0.7772, 0.5355], ["Ge", 0.1454, 0.9265, 0.7621], ["Al", 0.1287, 0.03, 0.6256], ["Al", 0.2819, 0.7087, 0.7386], ["O", 0.5238, 0.0027, 0.6254], ["O", 0.8944, 0.535, 0.7174], ["O", 0.4816, 0.6613, 0.6208], ["O", 0.2838, 0.1858, 0.7595], ["O", 0.9791, 0.4657, 0.4911], ["O", 0.4903, 0.976, 0.4963], ["Al", 0.0685, 0.3923, 0.5724], ["O", 0.7775, 0.9605, 0.6513], ["Al", 0.8408, 0.5872, 0.7673], ["Al", 0.2724, 0.532, 0.7985], ["O", 0.3199, 0.1558, 0.8434], ["Al", 0.8984, 0.8944, 0.7964], ["O", 0.0567, 0.068, 0.9762], ["O", 0.0891, 0.6511, 0.6732], ["Al", 0.8527, 0.4232, 0.5175], ["Ge", 0.6465, 0.1096, 0.7862], ["Al", 0.4497, 0.8707, 0.9032], ["Al", 0.3451, 0.0823, 0.7947], ["Al", 0.6664, 0.8508, 0.8385], ["O", 0.7005, 0.2068, 0.8257], ["Al", 0.1798, 0.7905, 0.6639], ["O", 0.1411, 0.2706, 0.9552], ["O", 0.0477, 0.8482, 0.7958], ["O", 0.1825, 0.8298, 0.7212], ["O", 0.085, 0.1621, 0.6453], ["O", 0.8971, 0.8456, 0.5814], ["Al", 0.1234, 0.209, 0.7508], ["Ge", 0.3066, 0.6044, 0.878], ["Al", 0.2675, 0.3485, 0.9314], ["O", 0.3995, 0.5791, 0.8282], ["Al", 0.578, 0.7021, 0.7508], ["O", 0.5468, 0.5321, 0.5451], ["Al", 0.6555, 0.6338, 0.5206], ["O", 0.8233, 0.845, 0.8431], ["Ge", 0.2844, 0.2289, 0.5521], ["O", 0.3197, 0.1934, 0.499], ["O", 0.983, 0.5839, 0.7999], ["O", 0.2777, 0.9489, 0.7892], ["Al", 0.419, 0.4572, 0.5292], ["O", 0.157, 0.6173, 0.4705], ["O", 0.1824, 0.5559, 0.8457], ["O", 0.9106, 0.0627, 0.8069], ["O", 0.8392, 0.4256, 0.7839], ["O", 0.9136, 0.3873, 0.5678], ["O", 0.3229, 0.7176, 0.6841], ["O", 0.3035, 0.3755, 0.8015], ["O", 0.5431, 0.3831, 0.9552], ["O", 0.1175, 0.598, 0.0048], ["O", 0.1836, 0.325, 0.884], ["O", 0.6405, 0.8143, 0.7192], ["O", 0.9327, 0.5909, 0.6208], ["O", 0.0218, 0.7101, 0.952], ["Al", 0.6267, 0.731, 0.9288], ["O", 0.4899, 0.1455, 0.7814], ["O", 0.3311, 0.7851, 0.4844], ["O", 0.6636, 0.4228, 0.8722], ["Al", 0.0878, 0.6848, 0.8206], ["O", 0.8623, 0.7621, 0.6754], ["O", 0.7085, 0.3703, 0.7119], ["Al", 0.4622, 0.6473, 0.568], ["O", 0.4242, 0.7347, 0.7614], ["O", 0.5209, 0.5789, 0.7078], ["Al", 0.3838, 0.9918, 0.6063], ["O", 0.0968, 0.4193, 0.6276], ["O", 0.6353, 0.6609, 0.9846], ["O", 0.5926, 0.5903, 0.9067], ["O", 0.4222, 0.4355, 0.4754], ["Al", 0.2091, 0.8458, 0.578], ["O", 0.304, 0.1156, 0.5888], ["O", 0.6787, 0.5807, 0.7594], ["O", 0.2186, 0.6922, 0.7897], ["O", 0.6941, 0.1955, 0.6431], ["O", 0.3748, 0.3477, 0.5624], ["Al", 0.1173, 0.5706, 0.947], ["O", 0.9235, 0.2572, 0.9509]]}, "definitions": "The barrier for holes is the channel's valence edge less the insulator's, and that for electrons is the insulator's conduction edge less the channel's. By our own rule, the glass's valence edge passes over one filled level for every 20 anions, which in oxides usually puts it 0.2 to 0.7 eV under the highest, and with nitrogen can put it further. Its conduction edge passes over up to as many empty levels that are spread over fewer than ten atoms.", "notes_on_the_results": {"why_null": "Most of this design's stacks have no gap, so charge can cross their interfaces and pin the line-up. The mean barriers are left null, as are those of each stack with no gap."}, "run_times": ["r²SCAN and HSE06 on the channel's crystal in our DFT code (8 atoms): 44 s on 16 vCPUs (Intel Xeon).", "melt, quench and vibrations of the glass with PET-MAD, 6 runs (117 atoms): 2,836 to 7,201 s each on 4 vCPUs (AMD EPYC).", "r²SCAN relaxation of the glass in our DFT code, 6 runs (117 atoms): 116 to 403 s each on 16 vCPUs (AMD EPYC, Intel Xeon).", "levels of the glass in our DFT code, once with HSE06 and twice with dielectric-dependent PBE0, 6 runs (117 atoms): 180 to 620 s each on 16 vCPUs (AMD EPYC, Intel Xeon).", "melt and quench of the insulator on the channel with PET-MAD, 10 runs (247 atoms): 576 to 3,037 s each on 16 vCPUs (AMD EPYC, Intel Xeon).", "r²SCAN relaxation of the stack in our DFT code, 10 runs (247 atoms): 176 to 418 s each on 16 vCPUs (AMD EPYC, Intel Xeon)."]}